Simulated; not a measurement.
{"formula": "ZrNiAl", "space_group": "P-62m", "property": "surface energy and work function", "of": {"face": "(0 0 0 1)", "terminations": ["Ni2Al3, with Zr3Ni at 1.74 Å beneath it as cut", "Zr3Ni, with Ni2Al3 at 1.74 Å beneath it as cut"]}, "method": {"name": "r²SCAN on a slab", "program": "dft", "known_error": "In our r²SCAN tests, work functions were 0.2 eV too low on average and up to 0.7 (37 faces of 16 crystals), and five elements' mean surface energies within 21% of measurement; compounds' are untested."}, "notes": ["The slab has no spin, so any moment that Ni would take up at the face is left out.", "The surface stress is rough: in our test on one face of a metal, it went from 0.8 to 1.9 N/m with the mesh and the thickness.", "The cut breaks 21.9 Zr–Al (2.93 to 3.01 Å), 14.6 Zr–Ni (2.71 Å), 7.3 Ni–Al (2.44 Å) and 7.3 Zr–Zr (3.48 Å) bonds per nm², for the two new faces together.", "The slab's two sides differ, so its energy and stress are their means, and any pair of numbers is in the order of the terminations.", "The slab is bare and stoichiometric. A learned potential (PET-OMat) chose its cut and starting positions, from which r²SCAN relaxed it, with its middle held. A reconstruction may have been missed, and no other thickness was tried."], "structure": {"cell": {"a": 6.882, "c": 3.475}, "sites": [["Zr", "3f", 0.4093, 0, 0], ["Ni", "1a", 0, 0, 0], ["Ni", "2d", "1/3", "2/3", 0.5], ["Al", "3g", 0.7521, 0, 0.5]], "relaxed_in": "r²SCAN", "starting_structure": "a calculated one from the Materials Project", "slab": {"atoms": 27, "thickness_A": 10.4, "surface_cell": {"a": 6.88, "b": 6.88, "gamma": 120.0}}}, "values": {"mean_surface_energy_J_per_m2": 2.17, "work_function_eV": [4.37, 3.5], "mean_tensile_surface_stress_averaged_over_directions_N_per_m": 2.6, "outer_atoms_move_out_from_slab_middle_A": [{"Ni": -0.13, "Al": -0.02}, {"Zr": -0.09, "Ni": 0.01}]}, "ground_state": {"method": "r²SCAN", "program": "dft", "energy_above_hull_meV_per_atom": 0, "magnetic_order": "none"}, "run_times": {"this_property": ["The learned potential PET-OMat, first guess at the structure, which DFT may not use (9 atoms): 9 s on 4 vCPUs (AMD EPYC).", "The learned potential PET-OMat, screening and relaxations of candidate slabs, 3 runs (at most 112 atoms): from 31 s (1 face) to 3.9 min (10 faces) on 16 vCPUs, summing to 6.2 min.", "r²SCAN relaxation in a fixed cell, 3 runs (cell with vacuum, 5 steps): from 34 s (27 atoms, 36 k-points) to 68 s (45 atoms, 25 k-points) on 16 vCPUs (AMD EPYC), summing to 2.5 min.", "r²SCAN single point, 3 runs (cell with vacuum): from 25 s (27 atoms, 64 k-points) to 73 s (27 atoms, 128 k-points) on 16 vCPUs (AMD EPYC), summing to 2.5 min.", "r²SCAN single point, 3 runs (9 atoms): from 32 s (1,216 k-points) to 1.7 min (1,408 k-points) on 4 vCPUs, summing to 3.7 min.", "Together these used 3.3 vCPU-hours.", "These runs were for 3 cuts of its faces together."]}}